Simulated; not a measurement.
{"fragment": "CH3C(CH2)CH2", "formula": "C4H7", "face": "Ni₂Al₃(10-11)", "about": "Part of a network of reactions for the thermal atomic layer deposition of Ni2Al3 on itself. The slab was cut from the crystal at rev-vdW-DF2's lattice (a = 4.023, c = 4.895 Å), and is 8.5 Å thick, with its lowest 56% of atoms held and Al outermost. In rev-vdW-DF2 it had the lowest surface energy of 27 endings of 9 low-index faces that aren't polar, each in its smallest cell, at chemical potentials midway between those of the film's equilibria with its two neighbouring solids. In rev-vdW-DF2's tests of this slab with Cl, CO and an adatom, a finer k-mesh than the energies' moved an energy of adsorption by up to 0.01 eV (0.9%), a wider cell (where the site was the same) by 0.01 eV (0.9%), and more held layers by 0.04 eV (2.9%), where the percentages are of those energies' mean size.", "method": "Plane-wave PAW DFT. rev-vdW-DF2 made the structures and vibrations, from starts that learned potentials proposed, and r²SCAN+rVV10, optB88-vdW and RPBE are single points on those structures. optB88-vdW is close kin to rev-vdW-DF2, so their agreement shows little, and RPBE has no dispersion, so it binds large fragments too weakly. A star marks what is adsorbed. Each fragment is alone in its cell on a clean face, where a film that grows is crowded and rough. Energies are electronic, with no zero-point energy unless they say so. The slab is Al60Ni30, with its lowest 50 atoms held, in a cell of 1.21 nm² by 25 Å, with a dipole correction. Its k-mesh is 2×2 shifted for structures and 3×3 for energies, which are extrapolated from a Gaussian smearing of 0.2 eV. Each energy had a search for lower electronic states. rev-vdW-DF2's also tested for a magnet, and the other methods have spin only where it found one. Free molecules and solids were relaxed in rev-vdW-DF2 too, in cells and meshes of their own, and each method has one cutoff for them and the slab. Atoms count as bonded within 1.22 times the sum of their covalent radii plus 0.1 Å, and hollows of different stacking aren't told apart. Wavenumbers are with the slab held still, so by the reduced mass the stretch of a bond to one of its atoms is too low, by up to about half where that atom is much the lighter.", "search": "The learned potential PET-MAD relaxed 112 starts, which were made by docking it at random sites. It then tried 64 changes to the lowest. Another learned potential relaxed 144 more starts. DFT relaxed 5 of the proposed structures.", "known_errors": ["Against 9 binding energies of H, O and small molecules on Ru, Rh and Ir, derived from measurements, the mean absolute error was 0.33 eV (29% of the mean size) in rev-vdW-DF2, 0.49 (43%) in r²SCAN+rVV10, 0.33 (29%) in optB88-vdW and 0.29 (25%) in RPBE. In rev-vdW-DF2, all of them were too strong. RPBE's error is mostly that of NH₃ and two alkanes, which it binds too weakly or not at all. In rev-vdW-DF2, 7 differences between them of over 0.2 eV (0.61 on average) were 25% off, and 100% had the right sign. So rev-vdW-DF2 missed our pass mark (0.2 eV and 25%, with differences under 50% off and 85% right in sign). Trends between faces are barely tested. No measured case had a halogen, a precursor or a large ligand, or was on Mo or a compound.", "A random 75 early fragments were searched again, about three times as hard and from another seed. In rev-vdW-DF2 that found a state over 0.1 eV lower (3% of a mean formation energy) in 6 of them, by at most 0.8 eV. The larger ones among them had had about 50 to 65 starts on PET-MAD, where later ones have 112."], "formation_energy_eV": {"reaction": "4 CH4(g) → CH3C(CH2)CH2* + 4.5 H2(g)", "rev-vdW-DF2": 2.12, "r²SCAN+rVV10": 2.54, "optB88-vdW": 2.01, "RPBE": 3.34, "range": "1.33 eV, 53% of their mean size (0.53 eV without RPBE)", "signs": "agree"}, "in_rev-vdW-DF2": {"bonded": "C to 1 Al (×3)", "bonds_to_the_slab_Å": {"C1–Al(s)": [2.04], "C4–Al(s)": [2.06], "C5–Al(s)": [2.04]}, "own_bonds_Å": {"C1–C4": 1.54, "C4–C5": 1.54, "C4–C8": 1.53}, "bader_charge_e": -1.92, "bader_charges_e": {"C1": -0.64, "C4": -0.51, "C5": -0.64, "C8": 0.03}, "work_function_eV": {"clean": 3.87, "with_it": 4.15}, "largest_move_of_a_slab_atom_Å": 0.35, "poses_and_their_eV_above_it_on_the_structures_mesh": [["C to 1 Al (×3)", 0.0], ["C to 1 Al (×2)", 0.0], ["C to 1 Al (×2)", 0.36], ["C to 1 Al (×3)", 0.4], ["C to 1 Al (×2); C to 2 Al; H to 1 Al", 0.63]], "structure_Å": "C1 0.00 0.00 2.13; H2 0.41 -0.92 2.59; H3 0.36 0.85 2.75; C4 -1.54 -0.07 2.11; C5 -2.21 1.32 2.13; H6 -1.64 2.04 2.75; H7 -3.22 1.24 2.59; C8 -2.07 -0.96 3.23; H9 -1.64 -1.98 3.19; H10 -3.17 -1.07 3.19; H11 -1.82 -0.54 4.22; Al(s) 0.78 0.04 0.25; Al(s) -1.97 -0.78 0.22; Al(s) -2.54 2.02 0.25"}, "run_times": ["a search for a fragment's poses with the learned potential PET-MAD (101 atoms): 405 s on 16 vCPUs (AMD EPYC).", "relaxations with a learned potential, and not DFT (101 atoms): 27 s on one shared H100.", "rev-vdW-DF2 relaxation of a slab, 6 runs (90 to 101 atoms): 31 to 158 s each on 16 vCPUs (AMD EPYC, Intel Xeon).", "rev-vdW-DF2 single point on a slab, with a search for lower electronic states, 4 runs (90 to 101 atoms): 43 to 650 s each on 16 vCPUs (AMD EPYC, Intel Xeon).", "r²SCAN+rVV10 single point on a slab, with a search for lower electronic states, 2 runs (90 to 101 atoms): 135 to 222 s each on 16 vCPUs (AMD EPYC, Intel Xeon).", "optB88-vdW single point on a slab, with a search for lower electronic states, 2 runs (90 to 101 atoms): 32 to 39 s each on 16 vCPUs (AMD EPYC).", "RPBE single point on a slab, with a search for lower electronic states, 2 runs (90 to 101 atoms): 42 to 50 s each on 16 vCPUs (AMD EPYC, Intel Xeon).", "rev-vdW-DF2 force constants of an adsorbate by finite differences in the DFT code, 2 runs (101 atoms): 567 to 1,391 s each on 16 vCPUs (AMD EPYC, Intel Xeon)."]}